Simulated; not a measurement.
{"fragment": "SiH2I", "formula": "SiH2I", "face": "CoSi₂(111)", "about": "Part of a network of reactions for the thermal atomic layer deposition of CoSi2 on itself. The slab was cut from the crystal at rev-vdW-DF2's lattice (a = 5.349 Å), and is 10.7 Å thick, with its lowest 50% of atoms held and Si outermost. In rev-vdW-DF2 it had the lowest surface energy of 18 endings of 9 low-index faces that aren't polar, each in its smallest cell, at chemical potentials midway between those of the film's equilibria with its two neighbouring solids. In rev-vdW-DF2's tests of this slab with Cl, CO and an adatom, a finer k-mesh than the energies' moved an energy of adsorption by up to 0.02 eV (1.6%), a wider cell (where the site was the same) by 0.01 eV (1.2%), and more held layers by 0.09 eV (7.5%), where the percentages are of those energies' mean size.", "method": "Plane-wave PAW DFT. rev-vdW-DF2 made the structures and vibrations, from starts that learned potentials proposed, and r²SCAN+rVV10, optB88-vdW and RPBE are single points on those structures. optB88-vdW is close kin to rev-vdW-DF2, so their agreement shows little, and RPBE has no dispersion, so it binds large fragments too weakly. A star marks what is adsorbed. Each fragment is alone in its cell on a clean face, where a film that grows is crowded and rough. Energies are electronic, with no zero-point energy unless they say so. The slab is Co36Si72, with its lowest 54 atoms held, in a cell of 1.12 nm² by 27.5 Å, with a dipole correction. Its k-mesh is 2×2 shifted for structures and 3×3 shifted for energies, which are extrapolated from a Gaussian smearing of 0.2 eV. Each energy had a search for lower electronic states. rev-vdW-DF2's also tested for a magnet, and the other methods have spin only where it found one. Free molecules and solids were relaxed in rev-vdW-DF2 too, in cells and meshes of their own, and each method has one cutoff for them and the slab. Atoms count as bonded within 1.22 times the sum of their covalent radii plus 0.1 Å, and hollows of different stacking aren't told apart. Wavenumbers are with the slab held still, so by the reduced mass the stretch of a bond to one of its atoms is too low, by up to about half where that atom is much the lighter.", "search": "The learned potential PET-MAD relaxed 40 starts, which were made by docking it at random sites. It then tried 16 changes to the lowest. Another learned potential relaxed 96 more starts. DFT relaxed 4 of the proposed structures.", "known_errors": ["Against 9 binding energies of H, O and small molecules on Ru, Rh and Ir, derived from measurements, the mean absolute error was 0.33 eV (29% of the mean size) in rev-vdW-DF2, 0.49 (43%) in r²SCAN+rVV10, 0.33 (29%) in optB88-vdW and 0.29 (25%) in RPBE. In rev-vdW-DF2, all of them were too strong. RPBE's error is mostly that of NH₃ and two alkanes, which it binds too weakly or not at all. In rev-vdW-DF2, 7 differences between them of over 0.2 eV (0.61 on average) were 25% off, and 100% had the right sign. So rev-vdW-DF2 missed our pass mark (0.2 eV and 25%, with differences under 50% off and 85% right in sign). Trends between faces are barely tested. No measured case had a halogen, a precursor or a large ligand, or was on Mo or a compound.", "A random 75 early fragments were searched again, about three times as hard and from another seed. In rev-vdW-DF2 that found a state over 0.1 eV lower (3% of a mean formation energy) in 6 of them, by at most 0.8 eV. The larger ones among them had had about 50 to 65 starts on PET-MAD, where later ones have 112."], "first_starts_that_became_something_else_on_PET-MAD": {"SiH2* + I*": 5}, "formation_energy_eV": {"reaction": "SiH4(g) + HI(g) → SiH2I* + 1.5 H2(g)", "rev-vdW-DF2": -1.8, "r²SCAN+rVV10": -1.96, "optB88-vdW": -1.77, "RPBE": -1.09, "range": "0.87 eV, 53% of their mean size (0.19 eV without RPBE)", "signs": "agree"}, "in_rev-vdW-DF2": {"bonded": "Si to 1 Co and 1 Si", "bonds_to_the_slab_Å": {"Si1–Co(s)": [2.33], "Si1–Si(s)": [2.79]}, "own_bonds_Å": {"Si1–H2": 1.5, "Si1–H3": 1.5, "Si1–I4": 2.55}, "bader_charge_e": -0.03, "bader_charges_e": {"Si1": 1.7, "H2": -0.63, "H3": -0.63, "I4": -0.47}, "work_function_eV": {"clean": 5.15, "with_it": 5.39}, "d_band_centre_of_the_bonded_atoms_when_clean_eV": -1.26, "largest_move_of_a_slab_atom_Å": 0.16, "wavenumbers_cm-1": "10 34 70 102 243 300 443 654 703 880 2084 2096", "poses_and_their_eV_above_it_on_the_structures_mesh": [["Si to 1 Co and 1 Si", 0.0], ["Si to 1 Co and 2 Si; H to 1 Si", 0.16], ["Si to 1 Si", 0.4]], "structure_Å": "Si1 0.00 0.00 1.81; H2 1.21 0.64 2.42; H3 -1.21 0.66 2.41; I4 -0.02 -2.22 3.05; Co(s) 0.01 -0.13 -0.52; Si(s) 0.00 2.12 -0.02"}, "run_times": ["a search for a fragment's poses with the learned potential PET-MAD (112 atoms): 257 s on 16 vCPUs (AMD EPYC).", "relaxations with a learned potential, and not DFT (112 atoms): 11 s on one shared H100.", "rev-vdW-DF2 relaxation of a slab, 5 runs (108 to 112 atoms): 32 to 172 s each on 16 vCPUs (AMD EPYC).", "rev-vdW-DF2 single point on a slab, with a search for lower electronic states, 3 runs (108 to 112 atoms): 19 to 571 s each on 16 vCPUs (AMD EPYC, Intel Xeon).", "r²SCAN+rVV10 single point on a slab, with a search for lower electronic states, 2 runs (108 to 112 atoms): 115 to 222 s each on 16 vCPUs (AMD EPYC).", "optB88-vdW single point on a slab, with a search for lower electronic states, 2 runs (108 to 112 atoms): 45 to 99 s each on 16 vCPUs (AMD EPYC).", "RPBE single point on a slab, with a search for lower electronic states, 2 runs (108 to 112 atoms): 34 to 68 s each on 16 vCPUs (AMD EPYC).", "rev-vdW-DF2 force constants of an adsorbate by finite differences in the DFT code (112 atoms): 483 s on 16 vCPUs (AMD EPYC)."]}